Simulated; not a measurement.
{"formula": "Ta2C", "space_group": "P-3m1", "property": "phonon-limited electrical resistivity", "method": {"name": "Harmonic phonons and their coupling to the electrons by linear response in r²SCAN, without spin–orbit coupling, and then the Boltzmann equation, whose result our own script scales to the converged plasma energy", "program": "dft", "known_error": "In our tests it gave 0.35 to 1.6 times the measured resistivities of 37 compounds, and typically 0.85 times."}, "notes": ["The mesh of phonons stands for a supercell 12 Å wide. The electrons' smearing of 0.4 eV, with which the phonons were calculated, can hide a weak charge-density wave.", "The resistivity that is given without an axis is the inverse of the conductivity's mean over directions, the mean free path is a mean too, and the plasma energy a root mean square.", "Spin–orbit coupling is left out, which may matter with Ta.", "In our tests on 20 superconductors, λ in r²SCAN was typically 1.5 times the value inferred from experiment."], "caution": "Some of these results are doubtful; see the notes after them.", "structure": {"cell": {"a": 3.11, "c": 4.943}, "sites": [["Ta", "2d", "1/3", "2/3", 0.2534], ["C", "1a", 0, 0, 0]], "relaxed_in": "r²SCAN", "starting_structure": "a measured one from the Crystallography Open Database"}, "values": {"resistivity_300K_microohm_cm": 14, "resistivity_by_axis_300K_microohm_cm": {"a": 15, "c": 12}, "resistivity_rise_300K_percent_per_K": 0.41, "resistivity_77K_microohm_cm": 1.8, "resistivity_of_8nm_wire_along_best_of_three_axes_300K_microohm_cm": 39, "current_weighted_mean_free_path_300K_nm": 18, "drude_lifetime_300K_fs": 24, "electronic_thermal_conductivity_by_wiedemann_franz_300K_W_per_m_K": 52, "plasma_energy_eV": 3.8, "plasma_energy_by_axis_eV": {"a": 3.7, "c": 4.1}, "root_mean_square_fermi_speed_1e6_m_per_s": 0.61, "states_of_both_spins_at_fermi_level_per_eV_per_atom": 0.21, "electron_phonon_coupling_lambda": 0.19, "transport_electron_phonon_coupling": 0.2, "phonon_energy_below_which_half_of_the_transport_coupling_lies_meV": 19, "phonon_energy_below_which_half_of_the_resistivity_at_77K_lies_meV": 17}, "measured": ["Measured: resistivity 49 μΩ cm (293 K)."], "ground_state": {"method": "r²SCAN", "program": "dft", "energy_above_hull_meV_per_atom": 0, "magnetic_order": "none"}, "notes_on_the_results": {"notes": ["A separate calculation in PBEsol, with spin–orbit coupling, gave 28 μΩ cm at 300 K, so either value may be well off.", "In μΩ cm, the resistivity is 1207 times the transport coupling, λ_tr, over the square of the plasma energy in eV, times 0.87 for how fully 300 K excites the phonons, and times 0.98 for the rest: the current favours the states that scatter least, and the bands change within kT of the Fermi level. The rise with temperature and the value at 77 K are by Ziman's formula, which at 77 K lay 10 to 80% above the full Boltzmann equation in our tests.", "The wire is a square one along c, the best of three directions at right angles, whose walls scatter every electron diffusely. Wires in other directions may differ: in our two tests on cubic metals, they gave up to 7% more in NiAl, and about twice as much in ReO₃.", "The mean free path isn't scaled to the converged plasma energy, and its convergence with the mesh for the Fermi surface wasn't checked. With an eighth of the points on the mesh for the Fermi surface, the resistivity comes out 6% lower, and changes by up to 6% along single directions, and the wire's differs by 13%. That is usually mostly the coarser mesh's own error, and no error bar. The full mesh's density of states is within 3% of the converged one. The phonons' own mesh wasn't refined. The phonons were calculated directly at only some of the wavevectors that would double the primitive cell, so an instability there could be missed. They are only interpolated at q = (0, 0, 0.5) and q = (0.5, 0, 0.5) in the reciprocal axes of the cell that is given.", "The remaining notes are on the crystal's structure and ground state.", "Learned potentials relaxed some other structures of this formula and put them higher, and DFT didn't calculate them, so one may still be lower."]}, "run_times": {"this_property": ["r²SCAN single point (3 atoms, 288 k-points): 5 s on 4 vCPUs (AMD EPYC).", "r²SCAN relaxation (3 atoms, 1,125 k-points, 3 steps): 6 s on 4 vCPUs (AMD EPYC).", "r²SCAN relaxation (3 atoms, 6,174 k-points, 3 steps): 9 s on 16 vCPUs (AMD EPYC).", "r²SCAN DFPT electron–phonon coupling with its ground state, Boltzmann resistivity and Eliashberg equations (3 atoms, 972 k-points, 36-point q-mesh, 18,432-point fine k- and q-mesh): 20 min on 16 vCPUs (AMD EPYC).", "Together these used 5.4 vCPU-hours."]}}